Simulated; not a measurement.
{"formula": "Ca2NiTiO6", "space_group": "R-3", "property": "refractive index and optical absorption", "method": {"name": "r²SCAN+U by independent particles, moved to HSE06's gap, without excitons, local fields, phonons or spin–orbit coupling", "program": "dft"}, "notes": ["The onsets share the error of HSE06's gap. In our tests on eight compounds of Cr, Fe, Co or Ni without moments, HSE06's gap was always wider than the measured one, by 0.5 to 2.3 eV, about as much as it lay above plain r²SCAN's.", "Coordinates of k are in the reciprocal axes of the conventional cell.", "The remaining notes are on the crystal's structure and ground state.", "In a compound of low-spin Fe, Co or Ni without moments, the gap in r²SCAN+U can be too wide as well as too narrow."], "caution": "Some of these results are doubtful; see the notes after them.", "values": {"refractive_index_at_long_wavelengths": 2.73, "electronic_permittivity": 7.43, "refractive_index_at_589_nm": 3.43, "refractive_index_at_589_nm_by_polarisation": {"across c": 3.48, "along c": 3.32}, "birefringence_at_long_wavelengths": 0.035, "birefringence_at_589_nm": 0.165, "abbe_number": null, "onset_of_direct_absorption_at_1_per_μm_eV": 2.21, "onset_above_band_gap_eV": 0.16, "onset_of_direct_absorption_at_10_per_μm_eV": 2.34, "direct_absorption_at_589_nm_per_μm": 0.044, "efficiency_of_an_ideal_solar_cell_0.5_μm_thick_by_direct_absorption_percent": 17.5}, "structure": {"cell": {"a": 5.331, "c": 12.808}, "sites": [["Ca", "6c", 0, 0, 0.2479], ["Ni", "3a", 0, 0, 0], ["Ti", "3b", 0, 0, 0.5], ["O", "18f", 0.008, 0.442, 0.7489]], "relaxed_in": "r²SCAN+U (U = 2.4 eV on Ni and 1.4 eV on Ti)", "starting_structure": "a calculated one from the Alexandria database"}, "ground_state": {"method": "r²SCAN+U", "program": "dft", "energy_above_hull_meV_per_atom": 52, "magnetic_order": "none"}, "notes_on_the_results": {"notes": ["The shift to HSE06's gap, of 1.01 eV, is probably set by d or f levels. It would then be false for the other transitions, and this spectrum far from the real one.", "Every transition is moved up by 1.01 eV, which makes the least direct gap 2.10 eV, as in HSE06. The band gap in HSE06 is 2.06 eV, and without phonons nothing is absorbed between the two.", "The transition across r²SCAN+U's least direct gap, at the zone-boundary point k = (0, 0.5, 1), is forbidden or nearly so: its Kane energy 2|p|²/m is under 0.01 eV. The first transition at that point whose mean Kane energy is 1 eV or more lies 2.69 eV higher.", "The polarisations' onsets lie close together: their spread, from where one reaches 1 per μm to where all do, is 0.05 eV.", "Up to 9 eV, the mean ε₂, smoothed by 0.1 eV, has peaks of 11 at 2.8 eV and 10 at 5.8 eV.", "Light of 589 nm lies above the direct gap, so the index there is the real part of a complex one, which we haven't tested and which can change fast with the wavelength. The mean index rises by 0.7423 from 656 to 486 nm, for an Abbe number of 3.3, which doesn't count, since the crystal absorbs at or near those wavelengths.", "Sunlight (AM1.5G) offers 13.4 mA/cm² above the band gap of 2.06 eV, of which a film 500 nm thick on a mirror, with no reflection at its front, absorbs 10.9. With only the radiative loss of a perfect absorber with that gap, a film's efficiency would be 17.5%.", "If this gap lies between the filled and the empty d levels of Ni, HSE06 may overstate it, since in pyrite it sets such levels over 1 eV farther apart than GW does (Zhang and Jiang, 2021, Front. Chem. 9, 747972). The onsets would then be too high, and the index too low."], "on_the_method": {"known_error": "In our test on pyrite, in which so large a shift was set by d levels, this method put the edge of absorption over 1 eV too high."}}, "run_times": {"this_property": ["HSE06 single point with band energies (10 atoms, 5×5×5 k-mesh, bands at 2 k-points): 20 s on 16 vCPUs (AMD EPYC).", "r²SCAN+U single point with independent-particle optics (10 atoms, 7×7×7 k-mesh, 89 bands, k·p interpolation between the k-points): 62 s on 4 vCPUs (AMD EPYC).", "r²SCAN+U single point with independent-particle optics (10 atoms, 7×7×7 k-mesh, 1 k-point for the optics, 33 empty bands): 20 s on 4 vCPUs (AMD EPYC).", "Together these used 11 vCPU-minutes."]}}